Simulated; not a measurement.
{"formula": "Y3Ni2Sn3", "space_group": "Cmcm", "property": "Bader charges", "method": {"name": "r²SCAN, with Bader's analysis of the density", "program": "our DFT code", "known_error": "In our tests on over 100 crystals, our DFT code's and VASP's mean charges of an element differed by 0.01 e in the median, and by about 0.3 e at most, in perchlorates, where our DFT code's match a calculation with all the electrons."}, "notes": ["Sites are numbered by element in the order of the structure's list, and are given only where an element's atoms differ by 0.05 e or more.", "A Bader charge is not an oxidation state: in a salt it's usually smaller, and in an alloy it also counts how the atoms share the space.", "Our own script averages the atoms' charges, and gives any maximum of the density on a bond between two like atoms of a non-metal or metalloid to those atoms.", "Electrons between the atoms, as in an electride, count as an atom's unless the density has a maximum there.", "The values leave out spin–orbit coupling."], "structure": {"cell": {"a": 4.416, "b": 10.758, "c": 14.88}, "sites": [["Y", "4c", 0, 0.1416, 0.25], ["Y", "8f", 0, 0.42, 0.11], ["Ni", "8f", 0, 0.2952, 0.605], ["Sn", "4c", 0, 0.8445, 0.25], ["Sn", "8f", 0, 0.1328, 0.0373]], "relaxed_in": "r²SCAN", "starting_structure": "a calculated one from the Alexandria database"}, "values": {"mean_charges_e": {"Y": 1.62, "Ni": -0.92, "Sn": -1.0}, "charges_of_unlike_sites_e": {"Sn1": -1.55, "Sn2": -0.73}, "mean_basin_volumes_Å3": {"Y": 16.8, "Ni": 19.5, "Sn": 29.1}}, "ground_state": {"method": "r²SCAN", "program": "our DFT code", "energy_above_hull_meV_per_atom": 2, "magnetic_order": "none"}, "run_times": {"this_property": ["Our DFT code, r²SCAN single point with Bader charges (16 atoms, 288 k-points): 22 s on 16 vCPUs (AMD EPYC)."]}}